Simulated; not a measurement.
{"formula": "TmCu3Fe4O12", "space_group": "Im-3", "property": "phonon spectrum", "method": {"name": "harmonic phonons by finite displacements in r²SCAN+U", "program": "Our DFT code for the forces and phonopy 4.13 for the interpolation, with our own scripts for the force constants and sums", "known_error": "In our tests of r²SCAN on magnetic insulators, mostly with a U, the highest optical frequency at Γ, without any longitudinal shift, was typically 1% from the measured one and at worst 35% (17 crystals), and the entropy, which lacks the spins' part, up to 22% too low (4)."}, "notes": ["The force constants are from frozen waves at 3 distinct wavevectors, on a superlattice that is at least 12 Å across.", "The LO–TO splitting is from Born charges and ε∞ found by perturbation theory in our DFT code with PBEsol+U, on the crystal as relaxed in PBEsol+U, with a U of 3.5 eV on Fe, so the longitudinal modes and the highest frequency are less sure than the rest.", "The sums over the modes are given whether or not the crystal survives to each temperature, and leave out anharmonicity, thermal expansion and the spins' part.", "The sums also lack the part of the 4f electrons that are held in the core.", "An instability between the calculated wavevectors could be missed, as could a weak one to a uniform strain.", "The Debye temperature is that of a Debye spectrum with the same mean frequency, and can lie far from the usual one, which rests on the sound waves.", "The dispersion's lines are in the reciprocal axes of the conventional cell, and run from Γ up to the wave that doubles the primitive cell. A point with * is interpolated, which is least sure for the lowest branches, and can make a real mode imaginary. At ζ = 0 the longitudinal modes have their shift for that direction.", "Our tests of these vibrations against measurement had no crystal with a partly filled 4f shell in the core.", "The remaining notes are on the crystal's structure and ground state.", "The measured crystal that matches it was made under high pressure, and may be only metastable at normal pressure.", "Tm is calculated as trivalent, with its 4f electrons held in the core, so their moment and levels are left out. Its PAW file is pslibrary's, regenerated with an added f projector that was set by agreement with VASP.", "r²SCAN binds monovalent Cu in oxides too weakly against divalent Cu and the metal, by about 0.1 eV for each Cu atom in our test against measurement. So it makes Cu₂O unstable against CuO and Cu, though the real one is stable. Tm's empty 4f level may really lie below the conduction band, and narrow the gap.", "In our tests on oxides, the gap in r²SCAN with a U missed measured ones by 0.5 eV on average, and was about as often too wide as too narrow.", "r²SCAN+U can choose the wrong magnetic order, or give one to a crystal that really has none."], "caution": "Some of these results are doubtful; see the notes after them.", "values": {"has_imaginary_modes": null, "highest_frequency_cm-1": 647, "optical_frequencies_at_gamma_cm-1": [8, 8, 8, 150, 150, 150, 164, 164, 170, 170, 170, 206, 212, 212, 212, 233, 233, 233, 271, 271, 271, 308, 308, 308, 329, 329, 333, 333, 333, 419, 419, 419, 449, 449, 449, 454, 486, 486, 486, 505, 505, 505, 507, 526, 526, 572, 593, 593, 593, 599, 599, 599, 608, 608, 615, 615, 615], "frequencies_at_zone_boundary_cm-1": {"N": [34, 47, 80, 111, 115, 131, 136, 151, 151, 160, 168, 174, 186, 192, 202, 213, 213, 238, 238, 239, 242, 256, 257, 272, 275, 296, 306, 319, 323, 326, 351, 367, 390, 403, 409, 450, 452, 472, 475, 480, 486, 493, 496, 500, 519, 528, 532, 554, 555, 558, 575, 588, 595, 603, 614, 614, 631, 633, 639, 646], "H": [77, 77, 77, 121, 121, 121, 162, 162, 162, 180, 180, 180, 183, 183, 183, 194, 194, 194, 224, 224, 224, 290, 290, 295, 295, 295, 298, 298, 298, 313, 383, 383, 412, 412, 412, 457, 459, 459, 459, 468, 468, 501, 501, 501, 505, 505, 505, 564, 564, 564, 585, 605, 605, 605, 607, 607, 613, 643, 643, 643]}, "dispersion_cm-1": {"(ζ, 0, 0)": {"ζ = 0": [0, 0, 0, 8, 8, 42, 150, 150, 152, 164, 164, 170, 170, 170, 206, 212, 212, 212, 233, 233, 237, 271, 271, 292, 308, 308, 310, 329, 329, 333, 333, 339, 419, 419, 425, 449, 449, 449, 454, 486, 486, 486, 505, 505, 507, 526, 526, 571, 572, 593, 593, 599, 599, 599, 601, 608, 608, 615, 615, 615], "ζ = 1/2*": [51, 54, 67, 87, 92, 142, 147, 153, 153, 164, 165, 167, 177, 179, 192, 195, 216, 221, 230, 241, 252, 257, 261, 273, 294, 303, 314, 318, 319, 325, 358, 369, 400, 407, 411, 456, 457, 459, 465, 467, 483, 500, 504, 506, 509, 518, 541, 542, 549, 572, 582, 602, 604, 604, 608, 609, 614, 631, 634, 645], "ζ = 1": [77, 77, 77, 121, 121, 121, 162, 162, 162, 180, 180, 180, 183, 183, 183, 194, 194, 194, 224, 224, 224, 290, 290, 295, 295, 295, 298, 298, 298, 313, 383, 383, 412, 412, 412, 457, 459, 459, 459, 468, 468, 501, 501, 501, 505, 505, 505, 564, 564, 564, 585, 605, 605, 605, 607, 607, 613, 643, 643, 643]}, "(ζ, ζ, 0)": {"ζ = 0": [0, 0, 0, 8, 8, 42, 150, 150, 152, 164, 164, 170, 170, 170, 206, 212, 212, 212, 233, 233, 237, 271, 271, 292, 308, 308, 310, 329, 329, 333, 333, 339, 419, 419, 425, 449, 449, 449, 454, 486, 486, 486, 505, 505, 507, 526, 526, 571, 572, 593, 593, 599, 599, 599, 601, 608, 608, 615, 615, 615], "ζ = 1/4*": [25, 35, 62, 66, 71, 120, 150, 151, 158, 158, 162, 165, 174, 184, 194, 199, 203, 232, 235, 236, 246, 268, 270, 286, 295, 302, 310, 321, 326, 331, 339, 346, 409, 411, 416, 452, 452, 462, 464, 477, 483, 495, 498, 505, 511, 527, 534, 552, 563, 575, 585, 588, 601, 603, 609, 612, 620, 621, 630, 635], "ζ = 1/2": [34, 47, 80, 111, 115, 131, 136, 151, 151, 160, 168, 174, 186, 192, 202, 213, 213, 238, 238, 239, 242, 256, 257, 272, 275, 296, 306, 319, 323, 326, 351, 367, 390, 403, 409, 450, 452, 472, 475, 480, 486, 493, 496, 500, 519, 528, 532, 554, 555, 558, 575, 588, 595, 603, 614, 614, 631, 633, 639, 646]}, "(ζ, ζ, ζ)": {"ζ = 0": [0, 0, 0, 8, 8, 42, 150, 150, 152, 164, 164, 170, 170, 170, 206, 212, 212, 212, 233, 233, 237, 271, 271, 292, 308, 308, 310, 329, 329, 333, 333, 339, 419, 419, 425, 449, 449, 449, 454, 486, 486, 486, 505, 505, 507, 526, 526, 571, 572, 593, 593, 599, 599, 599, 601, 608, 608, 615, 615, 615], "ζ = 1/2*": [57, 57, 57, 124, 124, 145, 145, 145, 166, 166, 166, 172, 172, 172, 209, 237, 237, 237, 245, 245, 245, 250, 250, 264, 285, 285, 285, 321, 321, 321, 364, 364, 364, 398, 398, 446, 467, 467, 481, 481, 481, 505, 505, 505, 522, 522, 522, 542, 565, 565, 565, 598, 598, 605, 605, 605, 634, 644, 644, 644], "ζ = 1": [77, 77, 77, 121, 121, 121, 162, 162, 162, 180, 180, 180, 183, 183, 183, 194, 194, 194, 224, 224, 224, 290, 290, 295, 295, 295, 298, 298, 298, 313, 383, 383, 412, 412, 412, 457, 459, 459, 459, 468, 468, 501, 501, 501, 505, 505, 505, 564, 564, 564, 585, 605, 605, 605, 607, 607, 613, 643, 643, 643]}}, "density_of_states": {"bin_width_cm-1": 40, "percent_of_modes": [1, 5, 2, 7, 10, 7, 7, 8, 5, 3, 4, 8, 9, 7, 6, 10, 2]}, "mean_frequency_cm-1": 361, "mean_frequency_by_element_cm-1": {"Tm": 69, "Cu": 269, "Fe": 256, "O": 443}, "debye_temperature_of_the_mean_frequency_K": 692, "widest_gap_cm-1": 21, "branch_groups": [{"branches": 35, "range_cm-1": [0, 425], "kinetic_energy_percent": {"O": 38, "Fe": 32, "Cu": 22}}, {"branches": 25, "range_cm-1": [446, 647], "kinetic_energy_percent": {"O": 91}}], "zero_point_energy_meV_per_atom": 67.1, "vibrational_free_energy_meV_per_atom": {"50 K": 67, "100 K": 65, "200 K": 57, "298 K": 41, "600 K": -43, "1000 K": -211}, "vibrational_entropy_J_per_K_mol_atoms": {"50 K": 1.4, "100 K": 4.5, "200 K": 12.1, "298 K": 18.8, "600 K": 33.8, "1000 K": 46.0}, "isochoric_heat_capacity_J_per_K_mol_atoms": {"50 K": 2.5, "100 K": 7.2, "200 K": 14.8, "298 K": 19.0, "600 K": 23.1, "1000 K": 24.3}, "isochoric_specific_heat_at_298_K_J_per_g_K": 0.49, "mean_on_site_force_constant_N_per_m": {"Tm": 83, "Cu": 361, "Fe": 249, "O": 208}, "rms_displacement_along_one_axis_at_298_K_Å": null, "rms_displacement_along_one_axis_at_0_K_Å": null}, "structure": {"cell": {"a": 7.348}, "sites": [["Tm", "2a", 0, 0, 0], ["Cu", "6b", 0, 0.5, 0.5], ["Fe", "8c", 0.25, 0.25, 0.25], ["O", "24g", 0, 0.1641, 0.3071]], "relaxed_in": "r²SCAN+U (U = 2.5 eV on Fe)", "starting_structure": "a measured one from the Crystallography Open Database"}, "ground_state": {"method": "r²SCAN+U", "program": "our DFT code", "energy_above_hull_meV_per_atom": 39, "magnetic_order_without_4f_moments": "antiferromagnetic"}, "notes_on_the_results": {"notes": ["The mode of 8 cm⁻¹ at Γ is within the calculation's noise of zero, and so might be imaginary.", "The optical frequencies at Γ are without the shift of the longitudinal modes, which takes none above the highest.", "The zone's boundary is listed only where a wave doubles the cell. The softest mode there has 92% of its kinetic energy on Tm, and moves the atoms mostly across the wavevector. Tm moves furthest.", "A mode at Γ or on the zone's boundary is too soft, beside the calculation's noise, to be sure of its frequency or that it's real, so the displacements are unsettled and may be far off, and the sums at 50 to 200 K are less sure than the rest.", "The forces are those of its calculated antiferromagnetic order at 0 K."]}, "run_times": {"this_property": ["Our DFT code, r²SCAN+U single point, 30 runs (spin-polarised): from 27 s (40 atoms, 128 k-points) to 7.0 min (80 atoms, 64 k-points) on 16 vCPUs (AMD EPYC), summing to 2.0 h.", "Our DFT code, PBEsol+U single point (40 atoms, 3×3×3 k-mesh, spin-polarised): 19 s on 4 vCPUs (AMD EPYC).", "Our DFT code, PBEsol+U single point, 2 runs (40 atoms, spin-polarised): 16 s (5×5×5 k-mesh) and 17 s (128 k-points) on 16 vCPUs.", "Our DFT code, PBEsol+U relaxation (40 atoms, 54 k-points, spin-polarised, 6 steps): 36 s on 16 vCPUs (AMD EPYC).", "Our DFT code, PBEsol+U single point with band energies, 2 runs (40 atoms, 5×5×5 k-mesh, spin-polarised): 24 s (bands at 19 k-points) and 38 s (bands at 37 k-points) on 16 vCPUs (AMD EPYC).", "Our DFT code, PBEsol+U DFPT permittivity and Born charges with their ground state (40 atoms, 5×5×5 k-mesh, 8×8×8 k-mesh for the field's response in a reduced basis, spin-polarised): 9.0 min on 32 vCPUs (AMD EPYC).", "phonopy, phonon spectrum and thermal properties from given force constants (20 atoms): 3 s on 4 vCPUs (AMD EPYC).", "phonopy, phonon density of states from given force constants (20 atoms): 2 s on 4 vCPUs (AMD EPYC).", "phonopy, phonon dispersion from given force constants (20 atoms): 2 s on 4 vCPUs (AMD EPYC).", "Together these used 38 vCPU-hours."]}}